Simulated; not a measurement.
{"material": "amorphous As₃₁Te₆₉", "nominal_atomic_percent": {"As": 31.0, "Te": 69.0}, "how_its_cells_were_made": "A learned potential (a NEP) cooled 6 melts of about 100 atoms (starting temperature 1200 K) at 0.7 K/ps, under 0.3 GPa, and another, PET-MAD, annealed them. VASP, in r²SCAN+rVV10 without spin, then relaxed each glass's atoms and volume at 0 K. The melts were cooled under a load, which was chosen to bring six trial glasses near their measured densities. So fast a quench leaves more disorder than a real glass has, and the composition may really crystallise or unmix.", "cells": 6, "density": {"method": "The volume that VASP's r²SCAN+rVV10 gave after the learned potential's quench.", "known_error": "It was about 4% under the measured density in 32 chalcogenide glasses and films.", "g_per_cm3": 5.53}, "thermal_conductivity": {"method": "Calculated by the harmonic theory of Allen and Feldman, in r²SCAN+rVV10 without spin, by our plane-wave PAW DFT code. That relaxed each cell's atoms again at its volume, to 0.003 eV/Å, and found its force constants by perturbation theory, at 300 eV and Γ. They were interpolated to 4×4×4 wavevectors. The long-ranged forces of the Born charges are left out in every cell, and the levels there are smeared by 0.05 eV. A mode's diffusivity sums its couplings to the others by the heat flux, and we gave that sum's delta function a Gaussian's standard deviation of 0.26 to 0.3 meV, which is four spacings of the lower half of the modes. The modes have Bose–Einstein statistics, and the structure is frozen at every temperature. Anharmonicity, the long free paths of sound waves, any electrons' heat and a film's interfaces are left out.", "known_error": "It usually reads low, and it failed its check on changes. For about 35 chalcogenide glasses and films at room temperature, it gave a median of about 0.75 of the measured value, and 0.6 to 1.15 for eight in ten. Most bulk selenides read about 0.7, as did Ge₂Sb₂Te₅, the best-measured film, while one laboratory's films and two Te-rich glasses mostly read high. It followed the changes among bulk Ge–Ga–Se glasses, but among like tellurides it did worse than assuming none. Other temperatures are unchecked, and many such glasses soften or crystallise below 600 K.", "numerical_tests": "In tests on about ten chalcogenide cells, another k-point moved the value at 300 K by up to 4%, and the recommended 500 eV by about 1% at most. Leaving out the Born charges' forces lowered it by 2 to 6%. VASP's force constants, with our own sum, gave 7% more in one cell. Twice the atoms moved GeSe₂'s by −1 ± 3%.", "cautions": ["Some of these results are doubtful; see the notes after them."], "at_300_k_w_per_m_k": 0.135, "its_standard_error_over_the_cells": 0.002, "by_cell_at_300_k_w_per_m_k": {"1": 0.13, "2": 0.136, "3": 0.135, "4": 0.129, "5": 0.14, "6": 0.139}, "thermal_diffusivity_at_300_k_mm2_per_s": 0.112, "by_temperature_w_per_m_k": {"100 K": 0.128, "150 K": 0.132, "200 K": 0.134, "250 K": 0.134, "300 K": 0.135, "400 K": 0.135, "500 K": 0.135, "600 K": 0.136}, "notes_on_the_results": {"cautions": ["In cells 1 and 2, some interpolated modes away from Γ are imaginary, and are left out.", "Cell 4: Its response to a field was very uneven, or off by over 10% by the program's estimate, so it was run again without the field.", "Cell 5: Its response to a field was very uneven, or off by over 10% by the program's estimate, so it was run again without the field."]}}, "minimum_thermal_conductivity": {"method": "Cahill and Pohl's formula, for comparison, with the speeds of sound from Voigt's averages of VASP's r²SCAN+rVV10 elastic constants. For those a learned potential proposed how the ions follow a strain.", "known_error": "It reads high. For about 35 chalcogenides, the value at 300 K was a median 1.3 times the measured one, and 1.1 to 2.1 for eight in ten. Such cells' Young's moduli average about 14% under the measured ones, so the speeds are probably a little low.", "longitudinal_and_transverse_speeds_km_per_s": [2.21, 1.21], "at_300_k_w_per_m_k": 0.25, "at_high_temperature_w_per_m_k": 0.25}, "thermodynamics": {"method": "Our harmonic sums over the same r²SCAN+rVV10 modes of our DFT code, at constant volume.", "known_error": "They weren't checked against measurements. They leave out anharmonicity, expansion, the glass transition and the configurational entropy.", "heat_capacity_j_per_g_k": {"100 K": 0.181, "150 K": 0.202, "200 K": 0.211, "250 K": 0.215, "300 K": 0.218, "400 K": 0.221, "500 K": 0.222, "600 K": 0.223}, "vibrational_entropy_at_300_k_j_per_k_and_mole_of_atoms": 48.4, "zero_point_energy_mev_per_atom": 19.3}, "vibrations": {"method": "Our sums over the same harmonic r²SCAN+rVV10 modes and Allen–Feldman diffusivities of our DFT code, with the cells pooled. A participation ratio is 1 where all atoms share a mode's energy equally.", "known_error": "They weren't checked against measurements. In four cells of various glasses, VASP's wavenumbers agreed within about 5 cm⁻¹ (root mean square). So small a cell describes the lowest band poorly, and overstates a localised mode's participation ratio.", "columns": ["per cent of the modes", "their mean diffusivity in mm²/s", "per cent of the conductivity at 300 K", "their mean participation ratio at Γ"], "by_wavenumber_per_cm": {"0 to 20": [3.8, 0.437, 15.4, 0.41], "20 to 40": [12.7, 0.257, 29.9, 0.47], "40 to 60": [15.3, 0.176, 24.6, 0.45], "60 to 80": [15.2, 0.12, 16.6, 0.42], "80 to 100": [10.9, 0.07, 7.0, 0.33], "100 to 120": [6.1, 0.034, 1.8, 0.18], "120 to 140": [4.7, 0.022, 0.9, 0.11], "140 to 160": [5.9, 0.022, 1.1, 0.11], "160 to 180": [7.2, 0.016, 1.0, 0.1], "180 to 200": [8.3, 0.015, 1.1, 0.11], "200 to 220": [5.7, 0.009, 0.4, 0.07], "220 to 240": [3.5, 0.003, 0.1, 0.04], "240 to 260": [0.6, 0.001, 0.0, 0.03], "260 to 280": [0.1, 0.0, 0.0, 0.02]}}, "run_times": ["r²SCAN+rVV10 relaxation, perturbation theory and Allen–Feldman sums in our DFT code, 6 runs (97 to 103 atoms): 944 to 3,601 s each on 16 vCPUs (AMD EPYC).", "r²SCAN+rVV10 relaxation, perturbation theory with a field and Allen–Feldman sums in our DFT code, 2 runs (97 to 103 atoms): 1,340 to 3,761 s each on 16 vCPUs (AMD EPYC)."]}